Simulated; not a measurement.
{"film": "amorphous In–Ga–Sn oxide (In:Ga:Sn = 1:1:1)", "atoms_in_a_cell": {"In": 19, "Ga": 19, "Sn": 19, "O": 95}, "method": "Plane-wave PAW calculations in our DFT code, on periodic amorphous cells of 52 to 72 metal atoms, which a learned potential quenched and r²SCAN relaxed. The other methods are single points there, and the nuclei are at rest. DD-PBE0 has 1/ε∞ of exact exchange, and HISS is a double range-separated hybrid. DD-RSH-CAM has Thomas and Fermi's range here, counting any filled outer d shells, which isn't fitted to ε(q) as the published method's is. In the gaps that share is 0.269 and that range 1.28 Å⁻¹, while for ε∞ DD-PBE0's share is 1.11 over r²SCAN's ε∞ of the cell. The structures are from the one k-point (¼, ¼, ¼), and the levels and masses from a 2×2×2 mesh that includes Γ. Permittivities are by perturbation theory, with the field on a shifted 2×2×2 mesh in r²SCAN, and at that one k-point in DD-PBE0, which lowered a hybrid's ε∞ by 1% in a cell of InGaZnO₄. The middle of the smooth cutoff is at 540 eV, or 510 in the hybrids and 570 in TASK, and the ageing's trials were at 330.", "film's_making": "The film is modelled by 6 cubic and periodic cells of 152 atoms, with no surface and no hydrogen of their own. They're fully oxidised (In at +3, Ga at +3, Sn at +4), so no cation dopes them, and they have no carriers. A learned potential cooled each from a melt, at 30 K/ps from 1,900 to 700 K, at no pressure. Its cations began mixed at random, and cells so small can't show whether they would separate. r²SCAN relaxed the cells to zero pressure, though a cube keeps a shear stress, mostly of 1 to 2 GPa, and aged them: it put a vacancy (neutral, and +2) or a proton at each O, or a hydride beside each metal atom, relaxed, undid that and relaxed again, and kept forms that were over 0.04 eV lower with no O–O or metal–metal bond. A wider search can still find lower ones. A sputtered or ALD film isn't made so, and its structure may differ.", "definitions": "The gap is from the highest filled level to the lowest empty one. The former is a localised tail state, so it isn't a Tauc gap. An edge's zero is the electrostatic potential within 0.5 Å of the O nuclei, less the free atom's, as a mean. It depends on the PAW datasets, so only changes between films in one method mean anything. Those aren't band offsets, since the zero moves with O's neighbours, as a core level does. The mass is the mean of three at the conduction band's minimum, with no carriers. The ions' part is harmonic and at fixed strain, and one soft mode can raise it greatly, so a film's is its cells' median. A metal atom is bonded to each O within 2.65 Å for In, 2.4 Å for Ga and 2.6 Å for Sn. The number of atoms that a state is spread over is the inverse of the sum of their shares' squares. Bragg strength is the mean of the three largest |⟨exp(ik·r)⟩|², and crystal-like atoms are counted by Steinhardt's q₆, each for the more ordered of the cations and the anions. A cell that passed 0.35 or 25% was dropped.", "known_errors": "The following tests are of the same methods in amorphous In–Ga–Zn oxides, and not in this film. In one cell of InGaZnO₄, Γ alone gave gaps within 0.05 eV (1.1%) of this mesh's in r²SCAN, TASK, HSE06, PBE0, DD-RSH-CAM and G₀W₀, and finer meshes raised r²SCAN's ε∞ by 0.4%. G₀W₀'s gap there, at Γ, was 21% wider from HSE06 than from r²SCAN. Before any ageing, eight cells of InGaZnO₄ that were three times as large had mean gaps at Γ 11 ± 4% narrower in r²SCAN and 7 ± 2% in HSE06 than eight of 168 atoms (with standard errors). So the gap isn't converged in size, probably since a larger cell holds a deeper tail state. In r²SCAN those cells were 1.3 ± 0.8% denser, and their mean bonds 0.1 to 0.2% longer. For ten cells drawn at random across the films, r²SCAN in VASP (at 600 eV, with its own PAW datasets) gave gaps at Γ 1.2 to 2.7% narrower than our DFT code's, and pressures of 0.8 to 1.1 GPa, which our DFT code's stiffnesses turn into 0.8 to 1.2% more volume. With harder datasets, at 750 eV and Γ alone, one of them had −0.6 GPa.", "lab_check": "Measured amorphous oxides with Sn, Si or Mg were compared with the nearest of our films, or with a mean of two. Films with W, Al, Hf or any other added cation weren't checked, nor were any masses, edges or permittivities. Four densities, of In–Si and In–Sn oxides, were 7.2% off in r²SCAN (root mean square), and their changes by 60% of the measured ones, which misses our bars of 5 and 50%. In–Si's three were 5 to 9% too high and In–Sn's 4% too low, but they were measured in different ways. With no bar set, ours were 16 and 21% denser than an ALD Sn–Zn oxide and SnO₂ from solution. The peaks of nine In–O, Sn–O and Zn–O bond lengths were 0.8% off (root mean square), within our bar of 2%. Against six measured gaps of oxides with Sn or Mg, HSE06's were 17 to 45% too narrow (31% on average), which misses our bar of 15%, r²SCAN's 63% and TASK's 36%, while DD-RSH-CAM's were on average 18% too wide. HISS's and DD-PBE0's were 12 and 15% off, either way (root mean squares). No method gave the changes from film to film better than guessing none, though the papers' ways of reading a gap differ by about as much as their films do. A measured gap is an extrapolated onset, which leaves out the tail states that set these.", "cell": 5, "structure_in_r²SCAN": {"cube's_side_Å": 12.4358, "positions_Å": ["In 8.182 10.485 0.060", "In 11.415 4.913 5.177", "In 2.237 4.170 8.979", "In 2.302 6.349 5.663", "In 11.790 4.823 11.048", "In 10.847 0.266 8.881", "In 4.943 2.715 10.657", "In 8.215 4.365 12.235", "In 3.847 6.836 2.557", "In 12.014 11.164 4.902", "In 3.970 6.758 9.125", "In 5.144 10.254 2.283", "In 5.939 8.176 6.741", "In 2.084 4.006 0.328", "In 1.977 0.831 11.311", "In 10.278 8.153 11.101", "In 7.309 7.414 9.901", "In 9.348 12.155 2.896", "In 6.635 0.949 7.581", "Ga 8.835 11.116 6.697", "Ga 10.213 1.437 5.810", "Ga 5.396 5.388 5.275", "Ga 10.363 6.261 8.301", "Ga 1.300 11.150 8.497", "Ga 11.653 8.104 5.014", "Ga 11.294 9.511 8.077", "Ga 7.936 10.374 9.299", "Ga 5.639 11.140 5.040", "Ga 3.576 0.459 8.391", "Ga 5.095 8.556 12.143", "Ga 7.842 7.482 1.026", "Ga 10.530 3.106 8.552", "Ga 4.901 10.105 8.883", "Ga 1.045 7.569 8.672", "Ga 2.669 12.214 3.800", "Ga 0.671 6.229 2.171", "Ga 3.021 9.521 6.910", "Ga 2.473 10.679 0.571", "Sn 7.151 1.714 4.416", "Sn 9.760 1.474 11.813", "Sn 0.167 0.924 1.752", "Sn 8.047 5.150 3.268", "Sn 8.356 9.094 4.126", "Sn 1.194 7.581 12.006", "Sn 10.819 8.811 1.966", "Sn 12.133 10.837 11.474", "Sn 3.917 2.768 6.033", "Sn 5.470 5.516 12.072", "Sn 5.107 3.526 2.551", "Sn 6.797 1.018 0.972", "Sn 2.070 9.251 3.772", "Sn 8.583 4.323 6.271", "Sn 6.230 4.421 8.526", "Sn 5.353 11.736 11.258", "Sn 11.063 3.851 1.727", "Sn 1.720 3.009 3.811", "Sn 0.848 1.799 6.702", "O 9.595 0.349 7.154", "O 10.804 9.946 0.260", "O 5.083 2.485 4.387", "O 8.825 12.394 0.674", "O 6.157 6.463 8.327", "O 11.507 9.544 10.066", "O 5.247 7.161 10.798", "O 4.037 4.090 12.022", "O 10.232 3.730 11.854", "O 8.083 2.323 0.066", "O 1.937 6.931 3.433", "O 7.698 7.093 2.827", "O 2.091 6.169 7.876", "O 9.480 10.085 8.170", "O 10.840 1.815 1.078", "O 2.157 6.303 0.809", "O 0.368 3.371 5.397", "O 4.239 4.676 9.306", "O 2.910 4.358 5.006", "O 10.231 3.099 6.696", "O 6.086 2.466 8.889", "O 5.120 12.040 9.238", "O 1.806 0.374 7.715", "O 4.867 10.040 6.284", "O 0.063 4.800 0.696", "O 1.334 9.280 8.046", "O 11.479 12.051 2.948", "O 9.083 9.980 2.335", "O 6.720 0.086 5.545", "O 1.313 4.255 10.735", "O 11.210 4.735 9.021", "O 7.250 5.472 5.187", "O 7.514 2.555 6.214", "O 4.932 6.989 0.857", "O 6.604 9.138 8.708", "O 2.913 3.812 2.327", "O 3.224 10.921 8.209", "O 6.593 10.058 3.784", "O 8.435 9.110 10.793", "O 5.879 1.171 11.574", "O 5.075 5.357 3.437", "O 9.308 6.830 9.676", "O 10.803 12.354 10.986", "O 9.706 1.936 9.752", "O 9.511 4.351 4.414", "O 2.125 7.337 10.224", "O 1.312 9.556 12.019", "O 7.328 0.478 2.827", "O 2.357 3.018 7.376", "O 0.017 7.763 1.353", "O 4.438 11.723 3.747", "O 5.201 4.200 6.698", "O 9.257 4.732 1.681", "O 11.977 6.891 11.127", "O 8.200 4.468 8.205", "O 4.503 6.852 5.825", "O 2.409 1.588 5.171", "O 1.008 11.780 10.214", "O 9.278 10.840 4.906", "O 11.674 7.598 8.256", "O 7.394 11.442 10.742", "O 9.249 1.365 4.290", "O 1.890 1.085 2.794", "O 6.757 8.947 0.653", "O 7.159 3.353 3.200", "O 1.746 11.036 4.941", "O 12.400 2.730 2.787", "O 2.225 8.487 5.631", "O 9.653 7.671 0.722", "O 5.115 1.866 1.577", "O 11.428 9.506 6.138", "O 0.130 6.613 5.527", "O 6.118 11.493 0.759", "O 2.227 10.772 2.410", "O 3.431 11.966 12.041", "O 6.370 4.549 1.148", "O 4.122 8.504 8.100", "O 4.912 9.831 10.753", "O 11.817 5.292 3.099", "O 11.969 11.272 7.940", "O 7.777 8.577 5.924", "O 11.934 0.723 5.613", "O 0.735 11.940 0.419", "O 3.987 8.748 3.367", "O 1.163 2.111 0.230", "O 3.902 9.466 0.765", "O 9.996 5.832 6.572", "O 7.400 11.493 7.832", "O 6.513 4.377 10.698", "O 4.568 1.143 7.002", "O 7.518 6.383 11.992", "O 3.215 1.721 9.859", "O 10.162 8.017 3.824", "O 12.058 2.001 8.341", "O 12.425 9.240 3.627"], "greatest_shear_stress_from_being_held_cubic_GPa": 1.2}, "network_in_r²SCAN": {"percent_of_atoms_by_their_number_of_bonds": {"In": {"4": 5, "5": 26, "6": 68}, "Ga": {"4": 47, "5": 53}, "Sn": {"5": 11, "6": 89}, "O": {"2": 3, "3": 73, "4": 24}}, "bonds'_quartiles_Å": {"In–O": [2.106, 2.17, 2.262], "Ga–O": [1.857, 1.89, 1.944], "Sn–O": [2.023, 2.061, 2.125]}, "percent_of_linked_polyhedra_that_share": {"a corner": 75, "an edge": 23, "a face": 1}, "radius_of_a_cell's_widest_void_to_the_nuclei_Å": 2.5, "Bragg_strength": 0.25, "percent_of_crystal-like_atoms": 2, "mean_Bader_charges_e": {"In": 1.97, "Ga": 1.97, "Sn": 2.55, "O": -1.3}}, "edge_states_in_HSE06": {"highest_filled": {"atoms_that_it_is_spread_over": 5, "percent_on": {"In": 2, "Ga": 1, "Sn": 2, "O": 96}}, "lowest_empty": {"atoms_that_it_is_spread_over": 125, "percent_on": {"In": 18, "Ga": 9, "Sn": 19, "O": 54}}}, "warnings_on_these_values": ["permittivities: soft_polar_mode", "DD-PBE0's ε∞: coarse_field_mesh"], "values": {"gap, in eV": {"r²SCAN": 1.36, "TASK": 2.28, "HSE06": 2.4, "HISS": 3.39, "DD-PBE0": 3.29, "DD-RSH-CAM": 4.05}, "valence edge against a reference at the O atoms, in eV": {"r²SCAN": -10.29, "TASK": -10.83, "HSE06": -11.06, "HISS": -12.13, "DD-PBE0": -11.62, "DD-RSH-CAM": -12.38}, "conduction edge against a reference at the O atoms, in eV": {"r²SCAN": -8.92, "TASK": -8.55, "HSE06": -8.66, "HISS": -8.74, "DD-PBE0": -8.33, "DD-RSH-CAM": -8.33}, "electron's effective mass, in m₀": {"r²SCAN": 0.23, "TASK": 0.284, "HSE06": 0.249}, "optical permittivity ε∞": {"r²SCAN": 4.14, "DD-PBE0": 3.75}, "ions' part of the static permittivity": {"r²SCAN": 10.6}, "density, in g/cm³": {"r²SCAN": 6.29}, "mean In–O bond, in Å": {"r²SCAN": 2.195}, "mean Ga–O bond, in Å": {"r²SCAN": 1.907}, "mean Sn–O bond, in Å": {"r²SCAN": 2.086}, "mean number of bonds of In": {"r²SCAN": 5.63}, "mean number of bonds of Ga": {"r²SCAN": 4.53}, "mean number of bonds of Sn": {"r²SCAN": 5.89}, "mean number of bonds of O": {"r²SCAN": 3.21}}, "ageing_in_r²SCAN": {"trials": 342, "distinct_lower_forms_found,_summed_over_their_rounds": 0, "lower_forms_taken": 0, "each_cell's_fall_in_energy_eV": [0.0], "like_trials_afterwards_at_random_sites": 24, "falls_of_over_0.04_eV_in_those": []}, "note_on_the_runs": "A run of the ageing, or of its test, holds up to about 50 relaxations, of which only the longest gives the steps and atoms below. A figure in a warning there is one run's.", "run_times": ["anneals by molecular dynamics, and relaxations with a learned potential, and not DFT, 3 runs (152 atoms): 97 to 935 s each on one shared H100.", "r²SCAN relaxation of the atoms and the volume, in our DFT code (152 atoms): 71 s on 16 vCPUs (AMD EPYC).", "rough r²SCAN relaxations that age the cell, in our DFT code, 114 runs (151 to 153 atoms): 206 to 1,498 s each on 8 vCPUs (AMD EPYC, Intel Xeon).", "permittivities by perturbation theory, in r²SCAN and then DD-PBE0, in our DFT code (152 atoms): 74 s on one H100.", "single points in r²SCAN, TASK, HSE06, HISS, DD-PBE0, DD-RSH-CAM, with the search for lower states, in our DFT code (152 atoms): 176 s on one H100.", "effective masses by perturbation theory, in r²SCAN, TASK and HSE06, in our DFT code (152 atoms): 25 s on one H100.", "r²SCAN relaxations that test the cell's ageing, in our DFT code (153 atoms): 1,230 s on 16 vCPUs (AMD EPYC)."]}